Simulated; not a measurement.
{"title": "Selective deposition: binding and first reactions of BuCHCH₂ [1-hexene] on amorphous Si₃N₄ with 4.3 NH₂ and 4.3 NH per nm²", "notation": "A star marks what is bound to the surface. ·H marks a molecule or ligand that has taken up a hydrogen.", "series": [{"series": "Selective deposition: BuCHCH₂ [1-hexene] on each surface", "what_changes": "the surface"}, {"series": "Selective deposition: each inhibitor on amorphous Si₃N₄ with 4.3 NH₂ and 4.3 NH per nm²", "what_changes": "the inhibitor"}], "method": {"slab": "The slab was cut from a glass that learned NEP potentials quenched from the melt, and that r²SCAN+rVV10 relaxed to zero stress. Its lower part is held, and the cut bonds there are capped with H. The learned PET-MAD-S 1.6 annealed both the glass and the slab's top, and r²SCAN+rVV10 then chose among several forms. For this record DFT relaxed all but the 39 held atoms of the slab's 105 (Si₃₁N₄₆H₂₈), in a periodic cell of 10.73 by 10.87 Å at 87° (1.16 nm²) that is 30 Å high.", "dft": "Plane-wave PAW DFT, with a cutoff of 510 eV (around which the plane waves fade out), the Γ point alone, Gaussian smearing of 0.01 eV and a dipole correction. Each gas is one molecule in a box, at the same cutoff. Structures were converged on r²SCAN+rVV10's own forces, to 0.03 eV/Å unless a doubt says otherwise, by our optimiser, in which a learned potential only chooses the next point. Each energy is then a single point with a search for lower electronic states, magnetic ones included. The values in HSE06-D3(BJ), optB88-vdW, rev-vdW-DF2 and ωB97M-V are such single points on r²SCAN+rVV10's structures, and not those methods' own minima or saddles.", "search_for_poses": "Poses of the whole molecule were proposed by the learned potential PET-MAD-S 1.6.0 and another learned potential, from 240 starts and by brief heating. DFT relaxed 7 of the lowest. The bound state is the lowest that stayed whole, of those and of the reactions' own starts, and a lower one may exist.", "search_for_reactions": "The sorts of reaction were chosen by rule, from the molecule's groups and the face's sites. Each was searched with the potential PET-MAD (PET-MAD-S 1.6, learned from r²SCAN without spin), with D3(BJ) added, from many docked starts at a few sites of each kind and from the lowest poses, by climbing from half-made bonds and by driving them. A second search with a learned potential proposed further paths. DFT followed the likeliest paths of the likeliest sorts, going by their tops and by how firmly their products are held. A product is its own path's, and a lower one may lie at another site. A saddle has a negative curvature in DFT, and was followed down on both sides. No barrier was searched for between the gas, the bound state and a path's own start. A lower path, or another reaction altogether, may exist.", "warnings": "The optimiser's points go through the program's interface for dynamics, which can warn of a trajectory's energy whenever the search jumps to an unrelated structure. A real change of electronic state at a given structure shows against its single point, and is then listed as a doubt.", "states": "All of these are r²SCAN+rVV10's, unless a key names another method. An atom's number is its place in the cell, and a bonded neighbour is any atom within about 1.3 times the sum of the covalent radii, which at a saddle can be a mere contact. Energies count from the surface before the step, with any arriving gas far away. An imaginary wavenumber is from DFT's curvature along a direction that the optimiser's model gave, so its size is a lower limit. A slab's gap and edges are those of the whole thin slab at its k-points, surface states and underside included, so they aren't the material's own. Where a molecule has no bound empty level, its LUMO is a state of its box. The dipole is the whole cell's, and is positive where its positive end is on top. Lists of vibrations hold the other atoms still, and so can give a smaller imaginary one. Positions are those of the molecule and the atoms that hold it, with the vacuum along +z."}, "known_errors": ["This method's transition states missed our check against measurements: r²SCAN+rVV10 put 18 of 19, mostly of small molecules on silicon and metals, lower against the gas than experiments do, and was off by 0.38 eV on average (76% of their mean size, or 3.7 decades in a rate at 250 °C), and rev-vdW-DF2 by 0.30 eV (59%). A second check judged r²SCAN+rVV10's mean errors by pass marks that we fixed beforehand. Its measurements are mostly of small molecules, and its desorptions mostly of weakly bound ones, near 200 K. The 55 free-energy barriers to desorption from metals were 22% off, mostly too high, which passes, but is no better than guessing one value for all (rev-vdW-DF2 was 30% off, mostly too low, and misses). Without Au and Ag r²SCAN+rVV10's error is 32%, which would miss. The 31 on bare oxides and graphite were 18% off, which passes (rev-vdW-DF2 was 29% off, and misses). The 20 prefactors of desorption were 1.5 decades off, mostly too high, which only just passes, but is no better than guessing one value for all. The 16 free-energy barriers to a first reaction on metals were 26% off, mostly too low, which misses (rev-vdW-DF2 was 26% off, mostly too low, and misses). The 14 free-energy barriers to a layer's decomposition on metals were 51% off, mostly too high, which misses, and is no better than guessing one value for all (rev-vdW-DF2 was 50% off, and misses). The worst was four times too high, in a perfect layer that left its fragments no free site, and 3 more layers gave no value. The 10 chances that a precursor reacts at a collision were 4.2 decades off, too high in 8, which misses, and is no better than guessing one value for all (rev-vdW-DF2 was 4.0 decades off, too high in 8, and misses). About half of those references are our estimates from the dose that saturates a face, whereas the calculation is for its best site. The 12 chances that H₂ or CH₄ reacts at a collision with a metal were 1.6 decades off, too high in 12, which passes (rev-vdW-DF2 was 1.0 decades off, too high in 10, and passes). The 43 full layers' densities were 27% off, which misses. On metals the outcome was right for 42 of 43 molecules that react on heating, and 18 of 27 that leave whole, which misses. Another 5 of its slowest cases hadn't ended. No rate was checked for a precursor of Mo, Ru or Hf, on a native oxide, or for any precursor on a layer.", "In r²SCAN+rVV10, 39 bound states moved by 0.02 eV on average (1% of the binding), and by 0.2 eV at most. The tops of 34 fastest reactions moved by 0.11 eV (11% of the barrier): four were lower by 0.1 to 0.5 eV, and three were higher, the worst by 0.8 and 1.2 eV. Once a slower reaction's top fell by 0.5 eV, which made it the fastest. Both searches share their potentials and their rules for sites, so they can miss the same path.", "Outside the rates, energies are electronic ones, extrapolated to no smearing, with no zero-point, thermal or entropy terms and no spin–orbit coupling. They hold for this slab and coverage, and the slab's size wasn't varied for this case.", "The face is one ideal slab, without steps, defects or impurities other than any that its description names, and it carries one such molecule in each cell.", "These are calculated steps on ideal slabs, and no forecast of whether or where a film grows, even where the methods agree. A rule that we built on such steps called 22 of 50 published cases of selective deposition rightly (44%), where always saying “no selectivity” gets 25.", "The Si₃N₄ slab isn't in its lowest form. The values here count from the slab as it was prepared, unless they say otherwise."], "doubts": ["This is one patch of 1.2 nm² of one glass, whose sites differ from each other and from other patches'. Its top has tetrahedra that share an edge, which may be unusually reactive."], "binding": {"value": {"quantity": "adsorption energy, which is negative where it binds. With its sign turned it's the barrier to desorption, if none lies in the way of adsorption", "eV": {"r²SCAN+rVV10": -0.65, "HSE06-D3(BJ)": -0.79, "optB88-vdW": -0.8, "rev-vdW-DF2": -0.61, "ωB97M-V": -0.72}, "agreement": "The slab's 5 methods with dispersion agree on the sign, and span 0.19 eV, or 29% of r²SCAN+rVV10's value."}, "relaxed_poses_above_the_lowest_in_r²SCAN+rVV10_eV": "0.00, 0.01, 0.03 (it reacted), 0.04, 0.06, 0.06, 0.21 (it reacted). These are the relaxations' own energies, before any search for a lower magnetic state.", "held_by": "no bond or hydrogen bond, going by distances", "shortest_distances_Å": {"its H to the face's N": 2.58}, "states": {"the surface alone": {"bonded_neighbours_Å": {"N57": "Si52 1.75, Si42 1.76, Si69 1.78", "Si69": "N50 1.73, N70 1.74, N72 1.74, N57 1.78, Si59 2.41"}, "bader_charges_e": {"N57": -2.38, "Si69": 3.18}, "gap_eV": {"r²SCAN+rVV10": 3.77, "HSE06-D3(BJ)": 4.4}, "band_edges_from_the_vacuum_eV": {"r²SCAN+rVV10": {"highest_filled": -4.53, "lowest_empty": -0.76}, "HSE06-D3(BJ)": {"highest_filled": -5.15, "lowest_empty": -0.75}}, "dipole_e_Å": 0.48}, "the free molecule": {"bonded_neighbours_Å": {"C106": "H112 1.08, H113 1.08, C107 1.33", "H114": "C107 1.09", "H117": "C109 1.10"}, "bader_charges_e": {"C106": -0.05, "H114": 0.0, "H117": -0.03}, "homo_lumo_gap_eV": {"r²SCAN+rVV10": 5.89, "HSE06-D3(BJ)": 6.5}}, "the bound molecule": {"bonded_neighbours_Å": {"N57": "Si52 1.76, Si42 1.76, Si69 1.78", "Si69": "N50 1.73, N70 1.73, N72 1.74, N57 1.78, Si59 2.40", "C106": "H112 1.09, H113 1.09, C107 1.33", "H114": "C107 1.09", "H117": "C109 1.09"}, "bader_charges_e": {"N57": -2.38, "Si69": 3.18, "C106": -0.08, "H114": 0.04, "H117": 0.0, "sum over the atoms from the gas": -0.01}, "gap_eV": {"r²SCAN+rVV10": 3.89, "HSE06-D3(BJ)": 4.6}, "dipole_e_Å": 0.41}}, "vibrations": {"method": "r²SCAN+rVV10, harmonic, with imaginary wavenumbers written as negative", "moving_atoms": "C6H12", "zero_point_energy_less_the_reactants_eV": 0.02, "wavenumbers_per_cm": [3190, 3100, 3083, 3080, 3075, 3064, 3032, 3022, 3007, 3002, 2990, 2977, 1685, 1502, 1492, 1489, 1477, 1469, 1451, 1394, 1382, 1343, 1341, 1324, 1306, 1263, 1243, 1196, 1124, 1072, 1066, 1041, 1020, 946, 935, 925, 903, 800, 732, 674, 456, 369, 362, 262, 211, 153, 119, 99, 90, 68, 62, 49, 45, 24]}, "positions_Å": "Si42 1.97 7.06 11.10; N50 0.97 9.68 11.61; Si52 4.72 7.94 11.61; N57 3.04 7.99 12.13; Si59 -0.08 8.57 12.41; Si69 2.14 9.36 12.83; N70 2.94 10.82 13.32; N72 0.87 8.78 13.87; C106 4.52 5.53 15.66; C107 3.91 6.69 15.43; C108 3.64 7.75 16.45; C109 4.39 9.04 16.12; C110 3.95 10.24 16.95; C111 4.70 11.51 16.55; H112 4.71 4.82 14.86; H113 4.86 5.25 16.65; H114 3.60 6.93 14.41; H115 2.57 7.97 16.45; H116 3.90 7.39 17.45; H117 4.24 9.28 15.07; H118 5.47 8.87 16.25; H119 4.11 10.03 18.02; H120 2.87 10.38 16.82; H121 5.78 11.38 16.70; H122 4.53 11.73 15.50; H123 4.38 12.37 17.14"}, "reactions": [{"sort": "addition of the face's N–H across its C=C bond", "equation": "N–H* + BuCHCH₂ → N–(BuCHCH₂·H)*", "reacting_bonds": {"where_the_path's_search_began": "at an NH₂ bonded to one Si, with the proton of a neighbour, an NH bonded to two Si", "bonds_to_form": ["H88–C106", "C107–N100"], "bonds_to_break": ["N67–H88"], "pairs_that_the_search_drew_together": ["H101–N67"], "bonds_free_to_break_or_stay": ["N100–H101"]}, "outcome": "One saddle was found on the path.", "clusters": "A value “on a cluster” is the slab's in ωB97M-V, plus the named method's less ωB97M-V's on C6H24N2Si3, which is cut from each structure around the reacting atoms, with H on its 9 cut bonds. A gas is its own cluster. Those runs are the DFT code's, all-electron and scalar-relativistic, with the functionals in x2c-TZVPPall with added diffuse functions, and with no counterpoise correction. CCSD(T) is on restricted Hartree–Fock orbitals, with a frozen core and frozen natural orbitals, in x2c-TZVPPall, and MP2 adds the step to x2c-QZVPPall with diffuse functions, without extrapolating. Whatever the cluster leaves out, such as most of a molecule's binding by dispersion, stays the hybrid's. As a test of the cut, the change from r²SCAN+rVV10 to ωB97M-V in the barrier differs by 0.05 eV between cluster and slab, or 3% of that value.", "values": [{"quantity": "barrier, from the bound molecule to the highest saddle", "eV": {"r²SCAN+rVV10": 2.04, "HSE06-D3(BJ)": 2.27, "optB88-vdW": 2.07, "rev-vdW-DF2": 1.97, "ωB97M-V": 2.42}, "agreement": "The slab's 5 methods with dispersion span 0.45 eV, or 22% of r²SCAN+rVV10's value."}, {"quantity": "energy of the highest saddle, from the reactants apart", "eV": {"r²SCAN+rVV10": 1.39, "CCSD(T) on a cluster": 1.73, "HSE06-D3(BJ)": 1.48, "optB88-vdW": 1.26, "rev-vdW-DF2": 1.36, "ωB97M-V": 1.7}, "agreement": "The slab's 5 methods with dispersion agree on the sign, and span 0.44 eV, or 32% of r²SCAN+rVV10's value."}, {"quantity": "reaction energy with all the products on the surface, from the reactants apart", "eV": {"r²SCAN+rVV10": -1.08, "CCSD(T) on a cluster": -1.08, "HSE06-D3(BJ)": -1.18, "optB88-vdW": -1.1, "rev-vdW-DF2": -0.96, "ωB97M-V": -1.12}, "agreement": "The slab's 5 methods with dispersion agree on the sign, and span 0.22 eV, or 20% of r²SCAN+rVV10's value."}], "states": [{"state": "the path's start", "is": "a minimum", "energy_eV": -0.47, "lengths_Å": {"H88–C106": 2.87, "C107–N100": 3.64, "N67–H88": 1.01, "H101–N67": 2.89, "N100–H101": 1.01}, "bonded_neighbours_Å": {"N67": "H88 1.01, Si60 1.73, Si52 1.76", "H88": "N67 1.01", "N100": "H102 1.01, H101 1.01, Si64 1.72", "H101": "N100 1.01", "C106": "H112 1.08, H113 1.09, C107 1.33", "C107": "H114 1.09, C106 1.33, C108 1.50"}, "bader_charges_e": {"N67": -1.99, "H88": 0.4, "N100": -1.57, "H101": 0.39, "C106": -0.07, "C107": -0.05, "sum over the atoms from the gas": 0.0}, "gap_eV": {"r²SCAN+rVV10": 3.64, "HSE06-D3(BJ)": 4.41}, "dipole_e_Å": 0.57}, {"state": "the saddle", "is": "a saddle", "energy_eV": 1.39, "lengths_Å": {"H88–C106": 1.43, "C107–N100": 1.91, "N67–H88": 1.28, "H101–N67": 2.29, "N100–H101": 1.01}, "angles_deg": {"N67–H88–C106": 174, "H101–N100–C107": 97}, "imaginary_wavenumber_per_cm": 1240, "bonded_neighbours_Å": {"N67": "H88 1.28, Si60 1.71, Si52 1.73", "H88": "N67 1.28", "N100": "H101 1.01, H102 1.01, Si64 1.80", "H101": "N100 1.01", "C106": "H112 1.09, H113 1.09, C107 1.42", "C107": "H114 1.09, C106 1.42, C108 1.51"}, "bader_charges_e": {"N67": -2.14, "H88": 0.39, "N100": -1.35, "H101": 0.41, "C106": -0.19, "C107": 0.09, "sum over the atoms from the gas": -0.05}, "gap_eV": {"r²SCAN+rVV10": 3.46, "HSE06-D3(BJ)": 3.99}, "dipole_e_Å": 0.57}, {"state": "the path's end", "is": "a minimum", "energy_eV": -1.08, "lengths_Å": {"H88–C106": 1.09, "C107–N100": 1.47, "N67–H88": 2.89, "H101–N67": 1.01, "N100–H101": 2.06}, "bonded_neighbours_Å": {"N67": "H101 1.01, Si60 1.71, Si52 1.74", "H88": "C106 1.09", "N100": "H102 1.01, C107 1.47, Si64 1.73", "H101": "N67 1.01", "C106": "H88 1.09, H112 1.09, H113 1.09, C107 1.53", "C107": "H114 1.10, N100 1.47, C108 1.53, C106 1.53"}, "bader_charges_e": {"N67": -2.04, "H88": -0.03, "N100": -1.55, "H101": 0.44, "C106": 0.02, "C107": 0.42, "sum over the atoms from the gas": 0.41}, "gap_eV": {"r²SCAN+rVV10": 3.83, "HSE06-D3(BJ)": 4.45}, "dipole_e_Å": 0.51}], "vibrations_at_its_top": {"method": "r²SCAN+rVV10, harmonic, with imaginary wavenumbers written as negative", "moving_atoms": "C6H15N2", "zero_point_energy_less_the_reactants_eV": -0.03, "wavenumbers_per_cm": [3552, 3471, 3140, 3096, 3088, 3084, 3065, 3040, 3034, 3018, 3012, 2996, 2992, 2968, 1562, 1509, 1503, 1494, 1492, 1490, 1473, 1453, 1421, 1400, 1386, 1338, 1324, 1318, 1293, 1268, 1241, 1227, 1170, 1157, 1109, 1085, 1055, 1021, 1010, 977, 927, 914, 896, 842, 807, 798, 742, 711, 635, 601, 567, 530, 460, 407, 380, 360, 329, 298, 269, 265, 230, 170, 137, 108, 77, 67, 57, 32, -1232]}, "positions_Å": {"the saddle": "Si52 4.68 7.98 11.65; Si60 4.41 10.66 12.26; Si64 7.92 7.48 12.50; N67 5.29 9.25 12.65; H88 5.60 9.36 13.89; N100 6.94 7.34 14.01; H101 5.94 7.42 13.86; H102 7.12 6.44 14.43; C106 6.05 9.57 15.23; C107 7.09 8.61 15.42; C108 7.03 7.69 16.61; C109 8.05 6.54 16.71; C110 9.49 6.95 16.42; C111 10.48 5.86 16.79; H112 6.36 10.61 15.14; H113 5.18 9.45 15.88; H114 8.10 8.93 15.16; H115 7.18 8.35 17.47; H116 6.01 7.31 16.71; H117 7.78 5.70 16.05; H118 7.99 6.13 17.72; H119 9.72 7.87 16.96; H120 9.60 7.20 15.35; H121 10.42 5.63 17.86; H122 10.26 4.94 16.25; H123 11.51 6.15 16.57", "the path's end": "Si52 4.70 7.94 11.61; Si60 4.37 10.71 12.26; Si64 7.91 7.51 12.57; N67 5.25 9.28 12.58; H88 6.56 10.16 15.00; N100 7.01 7.59 14.04; H101 5.82 9.15 13.40; H102 6.23 6.95 14.14; C106 6.55 9.35 15.74; C107 7.42 8.16 15.33; C108 7.37 7.12 16.45; C109 8.31 5.93 16.33; C110 9.79 6.32 16.30; C111 10.69 5.23 16.87; H112 6.89 9.77 16.69; H113 5.51 9.04 15.86; H114 8.45 8.51 15.21; H115 7.57 7.64 17.40; H116 6.33 6.77 16.52; H117 8.07 5.34 15.45; H118 8.13 5.28 17.19; H119 9.94 7.24 16.88; H120 10.08 6.55 15.27; H121 10.46 5.05 17.92; H122 10.54 4.28 16.35; H123 11.74 5.49 16.80"}}], "other_sorts_that_were_searched": [{"sort": "a reaction in which the face's Si–N bond parts", "equation": "BuCHCH₂ → C₆H₁₂*, with new covalent bonds", "outcome": "A proposed pose had this reaction, but DFT found no way to it from the gas."}], "rates": {"about": "Rates are by transition-state theory, from each named method's energies on r²SCAN+rVV10's structures, with a value for each temperature. The spread is the range of the methods' logarithms. rev-vdW-DF2 and optB88-vdW are close kin, so their agreement shows little. Gases are ideal, with their translation, rigid rotation, symmetry number and spin. Calculated vibrations are r²SCAN+rVV10's harmonic ones, of the whole molecule and of the surface's light atoms that it engages. A small imaginary one counts as real, and any under 50 cm⁻¹ is raised to that. Every site is taken to cover 0.2 nm², to match the calculated one, to ignore its neighbours and to trap each molecule that strikes it while it's empty. Desorption follows from that by detailed balance. “At once” marks a constant over kT/h, about 10¹³ s⁻¹, where this theory fails and no spread is given. A reaction's rate is how fast an unreacted site is converted for good, if that were its only reaction. A product can fall back until its by-product leaves, or until a further step uses it up, which is assumed to take a second. Only the time that a site spends unreacted is counted, so a rate can exceed that step's. The rate includes the wait for a molecule, so it can't exceed the collisions, and methods that all reach that limit may still differ on the barrier. Tunnelling, other conformers and a weakly bound molecule's free gliding are left out, so the spread isn't the whole error. These are single steps on an ideal face, and not rates of growth.", "celsius": [150, 250, 350, 450], "gas_pressure_Pa": 10, "log10_collisions_with_a_site_per_second": [4.4, 4.4, 4.4, 4.3], "the_whole_molecule": {"vibrations": "calculated", "entropy_of_adsorption_J_per_mol_K_at_250_C_and_1_bar": -164, "desorption": {"log10_prefactor_per_second_at_250_C": 16.8, "arrhenius_activation_energy_eV_at_250_C": {"r²SCAN+rVV10": 0.54, "rev-vdW-DF2": 0.5, "optB88-vdW": 0.69, "HSE06-D3(BJ)": 0.68, "ωB97M-V": 0.61}, "log10_rate_constant_per_second": {"r²SCAN+rVV10": [10.3, 11.6, 12.4, 12.9], "rev-vdW-DF2": [10.8, 12.0, 12.7, "at once"], "optB88-vdW": [8.5, 10.1, 11.1, 11.9], "HSE06-D3(BJ)": [8.7, 10.2, 11.3, 12.0], "ωB97M-V": [9.5, 10.9, 11.8, 12.5], "spread": [2.3, 1.9, 1.6, null]}}, "log10_share_of_sites_taken_if_it_did_not_react": {"r²SCAN+rVV10": [-5.9, -7.2, -8.0, -8.6], "rev-vdW-DF2": [-6.4, -7.6, -8.4, -8.9], "optB88-vdW": [-4.0, -5.7, -6.8, -7.6], "HSE06-D3(BJ)": [-4.2, -5.8, -6.9, -7.7], "ωB97M-V": [-5.0, -6.5, -7.4, -8.1], "spread": [2.4, 1.9, 1.6, 1.3]}}, "reactions": [{"equation": "N–H* + BuCHCH₂ → N–(BuCHCH₂·H)*", "vibrations": "calculated", "over_its_transition_state_from_the_bound_molecule": {"log10_prefactor_per_second_at_250_C": 10.4, "arrhenius_activation_energy_eV_at_250_C": {"r²SCAN+rVV10": 1.94, "rev-vdW-DF2": 1.87, "optB88-vdW": 1.97, "HSE06-D3(BJ)": 2.17, "ωB97M-V": 2.32}, "log10_rate_constant_per_second": {"r²SCAN+rVV10": [-12.7, -8.2, -5.2, -3.1], "rev-vdW-DF2": [-11.8, -7.6, -4.7, -2.6], "optB88-vdW": [-13.0, -8.5, -5.5, -3.3], "HSE06-D3(BJ)": [-15.4, -10.5, -7.1, -4.7], "ωB97M-V": [-17.2, -12.0, -8.4, -5.8], "spread": [5.4, 4.4, 3.7, 3.2]}}, "log10_reverse_rate_constant_per_second": {"r²SCAN+rVV10": [-14.9, -9.6, -5.9, -3.3], "rev-vdW-DF2": [-13.2, -8.2, -4.8, -2.3], "optB88-vdW": [-13.6, -8.5, -5.1, -2.6], "HSE06-D3(BJ)": [-17.2, -11.4, -7.5, -4.6], "ωB97M-V": [-19.1, -13.0, -8.8, -5.8], "spread": [5.9, 4.8, 4.0, 3.5]}, "log10_chance_that_a_colliding_molecule_reacts_before_it_leaves": {"r²SCAN+rVV10": [-23.0, -19.8, -17.6, -16.0], "rev-vdW-DF2": [-22.6, -19.5, -17.4, -15.8], "optB88-vdW": [-21.5, -18.6, -16.6, -15.1], "HSE06-D3(BJ)": [-24.1, -20.7, -18.4, -16.7], "ωB97M-V": [-26.7, -22.8, -20.2, -18.2], "spread": [5.2, 4.2, 3.6, 3.1]}, "log10_rate_per_site_per_second": {"r²SCAN+rVV10": [-18.5, -15.4, -13.3, -11.7], "rev-vdW-DF2": [-18.2, -15.1, -13.0, -11.5], "optB88-vdW": [-17.0, -14.2, -12.2, -10.8], "HSE06-D3(BJ)": [-19.7, -16.3, -14.0, -12.4], "ωB97M-V": [-22.3, -18.4, -15.8, -13.9], "spread": [5.3, 4.2, 3.6, 3.1]}}]}, "run_times": ["placing of the adsorbate's starts, by geometry alone: 5 s on 4 vCPUs (AMD EPYC).", "relaxations with a learned potential, and not DFT, 2 runs (123 atoms): 1 to 46 s each on one shared H100.", "anneals by molecular dynamics, and relaxations with a learned potential, and not DFT, 3 runs (123 atoms): 37 to 66 s each on one shared H100.", "search for poses with the learned potential PET-MAD-S 1.6.0 and D3 (123 atoms): 1,980 s on 16 vCPUs (AMD EPYC).", "r²SCAN+rVV10 relaxation, with the learned potential PET-MAD choosing the steps, 15 runs (105 to 123 atoms): 33 to 130 s each on 16 vCPUs (AMD EPYC, Intel Xeon).", "r²SCAN+rVV10 single point, with a search for lower electronic states, 13 runs (105 to 123 atoms): 30 to 210 s each on 16 vCPUs (AMD EPYC, Intel Xeon).", "r²SCAN+rVV10 relaxation of a molecule in the DFT code, with the learned potential PET-MAD choosing the steps (18 atoms): 25 s on 8 vCPUs (AMD EPYC).", "r²SCAN+rVV10 single point of a molecule in the DFT code, with a search for lower electronic states (18 atoms): 40 s on 8 vCPUs (AMD EPYC).", "search for the step's paths with the learned potential PET-MAD and D3(BJ) (123 atoms): 5,658 s on 16 vCPUs (AMD EPYC).", "first guesses at the step's saddles with the learned potential PET-MAD and D3(BJ) (123 atoms): 622 s on 16 vCPUs (AMD EPYC).", "searches for saddles and their ends with a learned potential, and not DFT, 3 runs (123 atoms): 44 to 283 s each on one shared H100.", "turning groups about their bonds, with no energies: 3 s on 4 vCPUs (AMD EPYC).", "checks of the proposed structures with the learned potential PET-MAD and D3(BJ) (123 atoms): 510 s on 8 vCPUs (AMD EPYC).", "r²SCAN+rVV10 search for saddles and their ends in the DFT code, with the learned potential PET-MAD choosing the steps, 2 runs (123 atoms): 1,268 to 5,018 s each on 32 vCPUs (Intel Xeon).", "rev-vdW-DF2 single point of a molecule in the DFT code, with a search for lower electronic states (18 atoms): 18 s on 8 vCPUs (AMD EPYC).", "optB88-vdW single point of a molecule in the DFT code, with a search for lower electronic states (18 atoms): 20 s on 8 vCPUs (AMD EPYC).", "HSE06-D3(BJ) single point of a molecule in the DFT code, with a search for lower electronic states (18 atoms): 89 s on 8 vCPUs (Intel Xeon).", "ωB97M-V single point of a molecule in the DFT code, with a search for lower electronic states (18 atoms): 260 s on 8 vCPUs (Intel Xeon).", "rev-vdW-DF2 single point, with a search for lower electronic states, 3 runs (105 to 123 atoms): 24 to 50 s each on 16 vCPUs (AMD EPYC, Intel Xeon).", "optB88-vdW single point, with a search for lower electronic states, 3 runs (105 to 123 atoms): 27 to 93 s each on 16 vCPUs (AMD EPYC, Intel Xeon).", "HSE06-D3(BJ) single point, with a search for lower electronic states (105 atoms): 12 s on one H200.", "ωB97M-V single point, with a search for lower electronic states (105 atoms): 26 s on one H200.", "rev-vdW-DF2 single points on 3 structures in the DFT code, with a search for lower electronic states (123 atoms): 111 s on 16 vCPUs (AMD EPYC).", "optB88-vdW single points on 3 structures in the DFT code, with a search for lower electronic states (123 atoms): 283 s on 16 vCPUs (Intel Xeon).", "HSE06-D3(BJ) single points on 3 structures in the DFT code, with a search for lower electronic states (123 atoms): 427 s on 16 vCPUs (AMD EPYC).", "ωB97M-V single points on 3 structures in the DFT code, with a search for lower electronic states (123 atoms): 1,162 s on 16 vCPUs (AMD EPYC).", "HSE06-D3(BJ) single point, with a search for lower electronic states, 2 runs (123 atoms): 168 to 331 s each on 16 vCPUs (AMD EPYC, Intel Xeon).", "ωB97M-V single point, with a search for lower electronic states, 2 runs (123 atoms): 374 to 1,142 s each on 16 vCPUs (AMD EPYC, Intel Xeon).", "r²SCAN+rVV10 force constants by finite differences in the DFT code, 7 runs (105 to 123 atoms): 212 to 1,398 s each on 16 vCPUs (AMD EPYC, Intel Xeon).", "r²SCAN+rVV10 force constants by finite differences in the DFT code (18 atoms): 407 s on 8 vCPUs (AMD EPYC).", "single points of a molecule or a capped cluster in HSE06-D3(BJ), ωB97M-V, r²SCAN+rVV10, in a triple-zeta basis, in the DFT code, 5 runs (17 to 35 atoms): 25 to 117 s each on 8 vCPUs (Intel Xeon).", "CCSD(T) of a molecule or a capped cluster in a triple-zeta basis, with MP2 in a quadruple-zeta one, in the DFT code, 2 runs (17 to 18 atoms): 210 to 235 s each on 8 vCPUs (Intel Xeon).", "CCSD(T) of a molecule or a capped cluster in a triple-zeta basis, with MP2 in a quadruple-zeta one, in the DFT code, 3 runs (35 atoms): 301 to 860 s each on 32 vCPUs (Intel Xeon)."]}